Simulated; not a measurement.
{"formula": "Y2WO6", "space_group": "P2/c", "property": "barrier to an ion's migration", "of": {"ion": "O", "charge": -2, "mechanism": "vacancy", "path": "the easiest that leads in all three directions"}, "method": {"name": "r²SCAN in a supercell, on paths from nudged elastic bands in the learned potential PET-MAD", "program": "The DFT code, with UPET 0.3.1 and ASE 3.30 for the paths", "known_error": "For doubly charged ions in crystals without moments we have compared only four barriers with measurements, which plain r²SCAN missed by 0.1 to 0.3 eV, three of them too low."}, "notes": ["The barrier is the least energy, above the lowest form of one isolated vacancy, at which the hops that were found join into one network in three directions. The energy to make the vacancy, its binding to other defects, and zero-point motion are left out.", "The supercell has 72 atoms and repeats every 9.3 Å, with the crystal's lattice held. The vacancy is made by removing O²⁻, against a uniform background charge, so no polaron goes with it.", "The potential's own figures come from structures that the learned potential PET-MAD relaxed and DFT didn't. The potential was trained on r²SCAN, and has no notion of charge.", "An element's sites are numbered in the order in which the structure lists them.", "The search follows a limited number of forms and hops, and can miss a lower path.", "Fixed settings of the search for hops, unless a run says otherwise: BFGS relaxes the defect's forms to 0.015 eV/Å or for 150 steps, whichever comes first. Each hop is first relaxed halfway along, in up to 5 of the roomiest ways past the atoms in between. Only hops that may bear on a barrier, and a few more, get a band, by one of those ways. Another way gets one only if its middle lies below that band's top, so a lower way can be missed. A band starts with 5 to 9 images between its ends, and has springs of 1 eV/Å² and the improved tangent. FIRE moves it to 0.3 eV/Å or for 25 steps, and then, with its top image climbing and looser limits for the others, to 0.04 eV/Å or for 80 steps. A band that passes a resting place is split there. A top image that hasn't settled is then moved on its own, by BFGS. A hop is given up if its ends relax to other places, if over 0.12 eV/Å is left on its top image, or if an atom jumps over 2.2 Å between images. In a larger cell BFGS relaxes each form and saddle to 0.01 eV/Å or for 110 steps, with a saddle kept from moving along its unstable mode, or along its band if none is found. It counts as lost there if its fastest atom's distance to one of its 4 nearest neighbours changes by over 0.3 Å. Any band still running 120 minutes into the search is stopped, and so is any relaxation at 180 minutes.", "Fixed settings of the denser bands in PET-MAD: up to 12 hops that still have no saddle, and may decide the easiest path or the barrier that was asked for, get such bands from two starts, and keep the lower. Those have 7 to 35 images between their ends, whatever number the run has set, and springs of 5 eV/Å². FIRE moves them whole for up to 250 steps, and only then do their top images climb, by BFGS. They are given up 220 minutes into the search, and in this potential the search's other two limits on time are 180 minutes longer than usual.", "Fixed settings of DFT's correction of a hop: it takes up to 10 quasi-Newton steps, which start from the potential's force constants and move no atom over 0.2 Å. They end once the next is predicted to change the energy by under 0.02 eV, or 0.06 after the last that is allowed, and that change is added. A saddle whose first forces reach 0.15 eV/Å (rms) is also tested by a step off it, if any step is left.", "The values leave out spin–orbit coupling.", "The remaining notes are on the crystal's structure and ground state.", "In a wide-gap oxide of Ti, V, Nb, Ta, Mo or W, the gap in r²SCAN is typically 0 to 15% below the measured edge of absorption, by our tests."], "caution": "Some of these results are doubtful; see the notes after them.", "values": {"barrier_in_all_three_directions_eV": 1.52, "hops_calculated_in_DFT": [{"between": "O4 and O6", "atoms_move_in_step": false, "atoms_move_by_Å": [2.87, 2.51], "saddle_above_the_lowest_form_eV": 1.37}, {"between": "O1 and O1", "length_Å": 2.99, "saddle_above_the_lowest_form_eV": 1.52}, {"between": "O2 and O2", "length_Å": 3.02, "saddle_above_the_lowest_form_eV": 1.59}, {"between": "O2 and O1", "length_Å": 2.92, "saddle_above_the_lowest_form_eV": 1.65}, {"between": "O2 and O6", "atoms_move_in_step": false, "atoms_move_by_Å": [3.0, 2.51], "saddle_above_the_lowest_form_eV": 1.69}], "energy_above_the_lowest_form_eV": {"O4": 0.0, "O2": 0.04, "O6": 0.09, "O1": 0.09, "O5": 0.2}, "neighbours_of_the_moving_ion": {"at_the_limiting_saddle": "2 W at 2.04 to 2.36 Å and 1 Y at 2.53 Å", "nearest_other_atom_there": "O at 2.45 Å", "nearest_W_there_had_they_not_moved": "2.26 to 2.38 Å", "nearest_W_when_it_is_on_its_lattice_site": "1 at 1.84 Å"}, "by_the_learned_potential_alone": {"barrier_in_all_three_directions_without_size_correction_eV": 1.49, "energies_along_the_limiting_hop_without_size_correction_eV": [0.05, 0.27, 0.83, 1.26, 1.49, 0.55, 0.05], "limiting_hop_bows_by_Å": 0.4}}, "structure": {"cell": {"a": 7.621, "b": 5.339, "c": 11.363, "beta": 104.45}, "sites": [["Y", "2e", 0, 0.182, 0.25], ["Y", "2f", 0.5, 0.2374, 0.25], ["Y", "4g", 0.2985, 0.3113, 0.9222], ["W", "4g", 0.221, 0.2469, 0.613], ["O", "4g", 0.0094, 0.1418, 0.8883], ["O", "4g", 0.1346, 0.3482, 0.4525], ["O", "4g", 0.2103, 0.4872, 0.2281], ["O", "4g", 0.2849, 0.037, 0.7712], ["O", "4g", 0.3516, 0.0208, 0.0702], ["O", "4g", 0.437, 0.4627, 0.6036]], "relaxed_in": "r²SCAN", "starting_structure": "a calculated one from the Materials Project"}, "ground_state": {"method": "r²SCAN", "program": "dft", "energy_above_hull_meV_per_atom": 0, "magnetic_order": "none"}, "notes_on_the_results": {"notes": ["As the potential relaxes it in this supercell, without DFT, the vacancy is lowest at O4. It is 0.04 eV higher at O2, 0.05 eV higher at O1, 0.15 eV higher at O6 and 0.27 eV higher at O5. A plain vacancy at O3 isn't stable.", "The path also needs 5 other kinds of hop, with lower saddles, which this calculation left to the potential.", "The barrier isn't corrected for the strain between the defect and its periodic copies, which is often worth 0.1 eV. The potential's correction, from a cell of 288 atoms (15.6 Å), wasn't applied, since its energies shift there against each other by up to 0.40 eV, which for an anion's vacancy may come from a change of its charge in the potential, and not from strain. With the larger cell's energies, the potential's own barrier would go from 1.49 to 1.64 eV. No elastic band was run there, and its forms and saddles were only relaxed again, so one of them may have turned into another.", "On the potential's vacancy and saddle, r²SCAN found forces of 0.18 eV/Å (rms). Relaxing them in r²SCAN moved atoms by up to 0.10 Å. That took 1 step for the vacancy and 3 steps for the saddle.", "Of 48 candidate hops, the potential has a finished band for 40. With no correction for the cell's size, it has the limiting hop's top at 1.49 eV. The lowest hops that this calculation left to the potential are one from O4 to O5, of 2.48 Å, with its top at 0.28 eV; one from O2 to O1, of 2.59 Å, at 0.28 eV; one from O2 to O6, of 2.58 Å, at 0.51 eV. Those with no finished band include one from O4 to O6, of 3.80 Å, whose roughly relaxed middle lies at 2.80 eV.", "No barrier is given for the easiest path, since one candidate hop's saddle wasn't reached or wasn't sought, and the learned potential's rough energy halfway along it, 0.90 eV in this supercell, leaves open that this hop gives a lower path, once 0.05 eV is allowed for that energy's error.", "In the supercell the potential has 1.03 eV for the saddle that limits its own easiest path, and on the same structures, with no atom moved, a second potential, PET-OMat, has 0.69 eV."]}, "run_times": {"this_property": ["The learned potential PET-MAD, relaxations and nudged elastic bands for a vacancy's hops, then single points of the smaller cell in PET-OMat (71 atoms, at least 40 paths, minima and saddles relaxed again with 287 atoms): 4.7 h on 16 vCPUs (AMD EPYC).", "The learned potential PET-MAD, finite-difference Hessian to precondition DFT's steps, 10 runs (71 atoms): 50 to 86 s each on 4 vCPUs, summing to 12 min.", "r²SCAN single point, 26 runs (71 atoms, 1 k-point, charged cell): 12 to 24 s each on 4 vCPUs (AMD EPYC), summing to 8.1 min.", "Together these used 77 vCPU-hours."]}}